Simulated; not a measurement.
{"subject": "A step of wet etching: the Si–C bond of Si(OH)₃–CH₂SiH₃, attacked in water by F⁻, with 3 further water molecules", "context": "The cluster is a free molecule that stands for one site of SiC or SiCO, with no lattice to hold it. The etchant is met in ammonium fluoride and buffered HF. Clusters and etchants are crossed systematically, so this needn't be a workable etch, and one step's rate isn't a film's etch rate.", "cluster_smiles": "O[Si:1](O)(O)[CH2:2][SiH3]", "etchant_smiles": "[F-:3]", "numbered_atoms": "1 is the centre, 2 leaves it, and 3 or an atom like it attacks. Protons on N, O, S and halogens are free to move, so the names are of the starting forms.", "total_charge": -1, "method": {"search": "A learned potential (OrbMol-v2), with a correction for the solvent that we fitted to DFT, searched at random for the complexes, intermediates and saddles, with protons passing directly or by way of the other molecules. It kept only paths on which the named etchant breaks the named bond, though a water may bind the centre too, and which leave the cluster's other bonds whole. So an attack by another of the molecules, on another bond or on a capping group may be faster. Most of that search ran on a quicker network that we taught to copy the potential, which then refined the lowest. All structures are closed shells, so no path by way of radicals, or of the solid's own electrons and holes, was searched.", "structures_and_vibrations": "B3LYP-D4 in PySCF, in a C-PCM continuum of water with SMD's radii (but at least 2 Å for metals), then converged the lowest candidates, followed each saddle downhill to both its ends by relaxations in short steps, and gave the vibrations, by differences of its forces. Its basis is def2-SVP on H to F, and def2-TZVP on heavier atoms without the main groups' f functions, with diffuse functions on N, chalcogens and halogens. Every structure, vibration and energy here is from DFT or beyond. ", "energies": "Final energies are single points by PySCF, in the def2-TZVPD basis with density fitting, in SMD's continuum of water at 25 °C, with SMD18's radii for Br and I and at least 2 Å for each metal. Elements past Kr have def2's scalar-relativistic core potentials, and there is no other relativity, no spin–orbit coupling and no counterpoise correction. The second continuum is C-PCM, with 1.2 times the van der Waals radii (1.32 Å for H, and at least 2.4 Å for metals) and no surface tensions. The values in a vacuum are on the same structures. There most ions with two or more negative charges don't bind their last electrons, which only the basis holds in. CCSD(T) is a composite estimate of its basis limit in a vacuum, with ωB97M-V's solvation energy added: Hartree–Fock in quadruple zeta, MP2's correlation extrapolated from triple and quadruple zeta (both by PySCF), and Psi4's DLPNO-CCSD(T) less its local MP2 in triple zeta, with its normal cut-offs, but for a tight one on pairs and looser ones on triples. The bases are jun-cc-pV(n+d)Z for H, B to F and Al to Cl, cc-pwCVnZ for the d block, and aug-cc-pwCVnZ less its highest diffuse shell for the heavier p block, with core potentials from Cu on. The d block's outer cores and the heavier p block's d shells are correlated, and other cores are frozen. On 14 small reactions of ours, the local approximation was 0.014 eV (0.6% of their mean size) from canonical CCSD(T) on average, and at most 0.04 eV (3%), and bound every complex a little too weakly.", "charges_and_bond_orders": "Charges, Wiberg's bond orders (both in intrinsic atomic orbitals) and frontier levels are ωB97M-V's in SMD. Atoms are numbered by their lines in that point's own structure, and angles are in degrees.", "free_energies": "A free energy adds to each method's energy the zero-point and thermal terms of a rigid rotor and harmonic oscillator, with Grimme's free-rotor entropy for soft modes, at 1 mol/L. Each state is the lowest arrangement that was found for it, with no symmetry number or entropy of conformers, so values are for one bond. Changes of conformer and of hydrogen bonds, the moves of protons away from an intermediate's centre or within the reactants' and products' complexes, and a metal's uptake of water are all taken to be fast.", "barriers_and_rates": "The barrier is the largest rise in free energy along the path, from the separate reactants, their complex, or any intermediate that is reached before that rise's top. B3LYP-D4, with estimated thermal terms, judges which minima off the path are so reached. But where such a minimum seemed deep enough to raise the barrier, and its way in lay within about 30 kJ/mol of that top, ωB97M-V at 25 °C settles it for all methods. Every method's barrier is along the path that is lowest by ωB97M-V, which needn't be its own lowest. Rates are Eyring's, with no tunnelling or recrossing. The continuum is that of pure water at 25 °C at every temperature, which is a rough stand-in for a hot or concentrated bath, and its own entropy is counted in the energy. Bringing molecules together costs a gas's entropy here, so a barrier from the separate reactants probably grows too fast with temperature, by roughly 15 kJ/mol in 100 K, and these rates give no reliable activation energy."}, "known_errors": "These calculations missed their check against measurements, in every method. On 31 measured rates of molecules in water, ωB97M-V's barriers are 13 kJ/mol (17%) off on average, which is over a hundredfold in rate. It orders 49 of 53 clearly different pairs of molecules' rates rightly, but its differences are about as far off as the measured ones are large. Against 19 etch rates of Si, Ge and their compounds, each taken as one site's barrier, it's 27 kJ/mol (30%) off, and orders only 16 of 21 clear pairs rightly, so it doesn't predict selectivities. Its 22 activation energies are 30 kJ/mol (51%) too low on average. No molecule tested an oxidation, fluoride's attack on Si, or any bond of Si or Ge but Si–O, and nothing tested HfO₂, ZrO₂, a low-k film or any III–V compound but AlN. In our own tests, three new searches in place of the one, with an earlier and less thorough way of following them up, moved 102 barriers by 4 kJ/mol (6%) on average, 13 of them by over 10, and by at most 26. Converging and vibrating the structures again in a triple-zeta basis on every atom moved 21 smaller cases' barriers by 1.2 kJ/mol (1.4%) on average, and by at most 4. The forces leave out the grid's response. Adding it, on a finer grid, moved 34 structures' free energies by 0.3 kJ/mol on average (0.4% of a typical barrier), and by at most 3.", "separate_reactants": {"about": "The zero of every level is the cluster alone at 1 mol/L, and the etchant together with its waters at 1 mol/L, each in the continuum.", "cluster": {"centre": "Si2", "centre's_charge": 1.86, "centre's_neighbours": [{"atoms": "Si2–C5", "group": "CH₂(Si), which leaves", "length_ang": 1.842, "bond_order": 0.78, "charge": -1.14}, {"atoms": "Si2–O1", "group": "OH", "length_ang": 1.65, "bond_order": 0.75, "charge": -0.92, "hydrogen_bonds_accepted": 0, "angle_from_the_leaving_atom": 107}, {"atoms": "Si2–O3", "group": "OH", "length_ang": 1.645, "bond_order": 0.75, "charge": -0.92, "hydrogen_bonds_accepted": 0, "angle_from_the_leaving_atom": 108}, {"atoms": "Si2–O4", "group": "OH", "length_ang": 1.652, "bond_order": 0.75, "charge": -0.91, "hydrogen_bonds_accepted": 0, "angle_from_the_leaving_atom": 115}], "highest_filled_eV": -10.857, "lowest_empty_eV": 0.716}, "etchant_with_its_waters": {"molecules": "F⁻ + 3 H₂O", "highest_filled_eV": -11.043, "imaginary_modes_counted_as_real_per_cm": ["44i"]}}, "mechanism": "associative: the centre takes a new group, and the bond breaks afterwards", "lowest_path_found": [{"point": "the reactants' complex", "molecules": "Si₂CH₈O₃ + F⁻ + 3 H₂O", "free_energy_at_25_C_kJ_per_mol": {"ωB97M-V": 14.3, "PBE0-D3(BJ)": 8.3, "r²SCAN-D4": 3.7, "LC-ωPBE-D3(BJ)": 18.1, "CCSD(T)": 17.8, "ωB97M-V in C-PCM": 5.6}, "energy_without_thermal_terms_by_ωB97M-V_kJ_per_mol": -60.5, "centre": "Si2", "centre's_charge": 1.82, "centre's_neighbours": [{"atoms": "Si2–C5", "group": "CH₂(Si), which leaves", "length_ang": 1.85, "bond_order": 0.78, "charge": -1.13}, {"atoms": "Si2–O1", "group": "OH", "length_ang": 1.647, "bond_order": 0.76, "charge": -0.95, "hydrogen_bonds_accepted": 0, "angle_from_the_leaving_atom": 109}, {"atoms": "Si2–O3", "group": "OH", "length_ang": 1.646, "bond_order": 0.77, "charge": -0.95, "hydrogen_bonds_accepted": 0, "angle_from_the_leaving_atom": 109}, {"atoms": "Si2–O4", "group": "OH", "length_ang": 1.647, "bond_order": 0.76, "charge": -0.95, "hydrogen_bonds_accepted": 0, "angle_from_the_leaving_atom": 108}]}, {"point": "saddle 1", "what": "Between the two ends of its descents, Si2–F7 forms.", "unstable_mode_per_cm": "136i", "that_mode_mostly_changes": ["Si2–F7"], "free_energy_at_25_C_kJ_per_mol": {"ωB97M-V": 42.9, "PBE0-D3(BJ)": 50.5, "r²SCAN-D4": 42.4, "LC-ωPBE-D3(BJ)": 52.1, "CCSD(T)": 47.7, "ωB97M-V in C-PCM": 47.4}, "energy_without_thermal_terms_by_ωB97M-V_kJ_per_mol": -29.9, "note": "By ωB97M-V, with the thermal terms, it lies under a neighbouring minimum, and so is no barrier from that side.", "centre": "Si2", "centre's_charge": 1.8, "centre's_neighbours": [{"atoms": "Si2–C5", "group": "CH₂(Si), which leaves", "length_ang": 1.865, "bond_order": 0.75, "charge": -1.12}, {"atoms": "Si2–O1", "group": "OH", "length_ang": 1.682, "bond_order": 0.69, "charge": -0.89, "hydrogen_bonds_accepted": 1, "angle_from_the_leaving_atom": 119}, {"atoms": "Si2–O3", "group": "OH", "length_ang": 1.699, "bond_order": 0.65, "charge": -0.95, "hydrogen_bonds_accepted": 0, "angle_from_the_leaving_atom": 97}, {"atoms": "Si2–O4", "group": "OH", "length_ang": 1.67, "bond_order": 0.72, "charge": -0.92, "hydrogen_bonds_accepted": 0, "angle_from_the_leaving_atom": 120}, {"atoms": "Si2–F7", "group": "F", "length_ang": 2.129, "bond_order": 0.24, "charge": -0.66, "hydrogen_bonds_accepted": 2, "angle_from_the_leaving_atom": 86}]}, {"point": "intermediate 1", "what": "an adduct", "molecules": "Si₂CH₈O₃F⁻ + 3 H₂O", "free_energy_at_25_C_kJ_per_mol": {"ωB97M-V": 43.0, "PBE0-D3(BJ)": 47.3, "r²SCAN-D4": 39.3, "LC-ωPBE-D3(BJ)": 52.6, "CCSD(T)": 43.3, "ωB97M-V in C-PCM": 34.4}, "energy_without_thermal_terms_by_ωB97M-V_kJ_per_mol": -39.1, "centre": "Si2", "centre's_charge": 1.82, "centre's_neighbours": [{"atoms": "Si2–C5", "group": "CH₂(Si), which leaves", "length_ang": 1.885, "bond_order": 0.72, "charge": -1.12}, {"atoms": "Si2–O1", "group": "OH", "length_ang": 1.763, "bond_order": 0.55, "charge": -0.91, "hydrogen_bonds_accepted": 1, "angle_from_the_leaving_atom": 96}, {"atoms": "Si2–O3", "group": "OH", "length_ang": 1.701, "bond_order": 0.68, "charge": -0.88, "hydrogen_bonds_accepted": 1, "angle_from_the_leaving_atom": 119}, {"atoms": "Si2–O4", "group": "OH", "length_ang": 1.702, "bond_order": 0.66, "charge": -0.88, "hydrogen_bonds_accepted": 1, "angle_from_the_leaving_atom": 120}, {"atoms": "Si2–F7", "group": "F", "length_ang": 1.79, "bond_order": 0.44, "charge": -0.68, "hydrogen_bonds_accepted": 0, "angle_from_the_leaving_atom": 90}]}, {"point": "saddle 2", "what": "Between the two ends of its descents, Si2–C5 breaks and H12 moves from O3 to C5.", "unstable_mode_per_cm": "291i", "that_mode_mostly_changes": ["C5–H12", "Si2–C5"], "free_energy_at_25_C_kJ_per_mol": {"ωB97M-V": 136.3, "PBE0-D3(BJ)": 135.0, "r²SCAN-D4": 125.7, "LC-ωPBE-D3(BJ)": 155.9, "CCSD(T)": 136.8, "ωB97M-V in C-PCM": 125.6}, "energy_without_thermal_terms_by_ωB97M-V_kJ_per_mol": 69.0, "centre": "Si2", "centre's_charge": 1.94, "centre's_neighbours": [{"atoms": "Si2–C5", "group": "CH₂(Si), which leaves", "length_ang": 2.79, "bond_order": 0.15, "charge": -1.23}, {"atoms": "Si2–O1", "group": "OH", "length_ang": 1.646, "bond_order": 0.74, "charge": -0.91, "hydrogen_bonds_accepted": 0, "angle_from_the_leaving_atom": 83}, {"atoms": "Si2–O3", "group": "OH", "length_ang": 1.654, "bond_order": 0.71, "charge": -0.92, "hydrogen_bonds_accepted": 1, "angle_from_the_leaving_atom": 73}, {"atoms": "Si2–O4", "group": "OH", "length_ang": 1.628, "bond_order": 0.78, "charge": -0.94, "hydrogen_bonds_accepted": 0, "angle_from_the_leaving_atom": 88}, {"atoms": "Si2–F7", "group": "F", "length_ang": 1.638, "bond_order": 0.57, "charge": -0.62, "hydrogen_bonds_accepted": 0, "angle_from_the_leaving_atom": 172}], "other_changing_bonds": [{"atoms": "C5–H12", "length_ang": 1.911, "bond_order": 0.12}]}, {"point": "the products' complex", "molecules": "SiH₂O₃F⁻ + SiCH₆ + 3 H₂O", "free_energy_at_25_C_kJ_per_mol": {"ωB97M-V": -52.5, "PBE0-D3(BJ)": -49.4, "r²SCAN-D4": -62.3, "LC-ωPBE-D3(BJ)": -41.9, "CCSD(T)": -53.6, "ωB97M-V in C-PCM": -55.5}, "energy_without_thermal_terms_by_ωB97M-V_kJ_per_mol": -117.8, "centre": "Si2", "centre's_charge": 1.92, "centre's_neighbours": [{"atoms": "Si2–C5", "group": "CH₃(Si), which leaves", "length_ang": 4.025, "bond_order": 0, "charge": -0.88}, {"atoms": "Si2–O1", "group": "OH", "length_ang": 1.656, "bond_order": 0.7, "charge": -0.93, "hydrogen_bonds_accepted": 0}, {"atoms": "Si2–O3", "group": "O", "length_ang": 1.575, "bond_order": 0.99, "charge": -1.09, "hydrogen_bonds_accepted": 2}, {"atoms": "Si2–O4", "group": "OH", "length_ang": 1.636, "bond_order": 0.75, "charge": -0.95, "hydrogen_bonds_accepted": 0}, {"atoms": "Si2–F7", "group": "F", "length_ang": 1.638, "bond_order": 0.58, "charge": -0.61, "hydrogen_bonds_accepted": 0}], "imaginary_modes_counted_as_real_per_cm": ["36i"]}], "barrier": {"at_25_C_kJ_per_mol": {"ωB97M-V": 136.3, "PBE0-D3(BJ)": 135.0, "r²SCAN-D4": 125.7, "LC-ωPBE-D3(BJ)": 155.9, "CCSD(T)": 136.8, "ωB97M-V in C-PCM": 125.6}, "range_over_the_methods_kJ_per_mol": 30.3, "that_range_as_percent_of_ωB97M-V's_barrier": 22, "by_ωB97M-V_it_runs": "from the separate reactants to saddle 2", "its_parts_by_ωB97M-V_kJ_per_mol": {"energy_in_a_vacuum": -34.6, "the_continuum": 103.6, "zero_point_energy": 7.8, "thermal_enthalpy": -4.2, "minus_T_times_entropy": 63.8}, "the_same_rise_by_the_structures'_B3LYP-D4_kJ_per_mol": 160.4}, "rates": [{"celsius": 25, "barrier_by_ωB97M-V_kJ_per_mol": 136.3, "log10_of_the_rate_per_second_with_1_mol_per_L_of_etchant": {"ωB97M-V": -11.1, "PBE0-D3(BJ)": -10.9, "r²SCAN-D4": -9.2, "LC-ωPBE-D3(BJ)": -14.5, "CCSD(T)": -11.2, "ωB97M-V in C-PCM": -9.2}, "log10_of_the_dilute_rate_constant_from_the_separate_reactants_by_ωB97M-V_L_per_mol_s": -11.1}, {"celsius": 80, "barrier_by_ωB97M-V_kJ_per_mol": 147.8, "log10_of_the_rate_per_second_with_1_mol_per_L_of_etchant": {"ωB97M-V": -9.0, "PBE0-D3(BJ)": -8.8, "r²SCAN-D4": -7.4, "LC-ωPBE-D3(BJ)": -11.9, "CCSD(T)": -9.1, "ωB97M-V in C-PCM": -7.4}}], "net_reaction": {"about": "That bond's reaction with the neutral reagent, between separate molecules in the continuum with no explicit water, each at 1 mol/L but for water, which is pure. Against eight measured equilibria, ωB97M-V's net reactions are 28 kJ/mol (109%) too favourable for the four in which HF replaces a borate's OH, and 6 (47%) off on average for the rest. Against the NBS tables (Wagman et al., J. Phys. Chem. Ref. Data 11, Suppl. 2, 1982), ωB97M-V in SMD hydrates a lone HF 14 kJ/mol (43%) too weakly, and a water 4 kJ/mol (16%) too strongly, which by itself makes the side with HF too high.", "smiles": "F + O[Si](O)(O)C[SiH3] >> C[SiH3] + O[Si](O)(O)F", "free_energy_at_25_C_kJ_per_mol": {"ωB97M-V": -129.9, "PBE0-D3(BJ)": -123.0, "r²SCAN-D4": -136.6, "LC-ωPBE-D3(BJ)": -122.5, "CCSD(T)": -131.2, "ωB97M-V in C-PCM": -133.5}, "energy_without_thermal_terms_by_ωB97M-V_kJ_per_mol": -122.9}, "starts_in_the_search": 7438, "series": ["Si–CH₂SiH₃, with OH or F on the centre, in which what changes is the number of F groups on the centre", "Si(OH)₃ bound to a bridging C, in which what changes is the group that leaves", "Si(OH)–CH₂SiH₃, with OH or CH₂SiH₃ on the centre, in which what changes is the number of CH₂SiH₃ groups on the centre", "Si(OH)₃ bound to SiH₃ through a bridge, in which what changes is the bridge", "Si(OH)₃–CH₂SiH₃ with each etchant"], "structures_ang": {"the separate cluster": ["O -1.089 -1.054 -1.231", "Si 0.405 -0.538 -0.759", "O 1.176 -1.625 0.206", "O 1.382 -0.367 -2.080", "C 0.154 1.007 0.211", "Si -0.851 0.900 1.792", "H -1.162 -1.797 -1.848", "H 1.518 -2.446 -0.178", "H 1.048 0.132 -2.840", "H -0.332 1.747 -0.449", "H 1.149 1.413 0.467", "H -0.219 -0.029 2.763", "H -0.950 2.239 2.430", "H -2.228 0.418 1.516"], "the reactants' complex": ["O -0.840 -0.450 -1.170", "Si -0.732 0.581 0.109", "O 0.294 1.820 -0.242", "O -0.223 -0.223 1.453", "C -2.413 1.273 0.451", "Si -3.827 0.057 0.605", "F 3.184 -1.047 -0.661", "O 1.416 -1.004 -2.531", "O 1.667 -2.113 1.122", "O 2.934 1.404 0.080", "H -0.013 -0.649 -1.687", "H 1.270 1.676 -0.109", "H 0.480 -0.921 1.352", "H -2.360 1.853 1.390", "H -2.668 1.990 -0.350", "H -4.071 -0.652 -0.678", "H -5.086 0.754 0.982", "H -3.550 -0.966 1.648", "H 1.645 -0.276 -3.127", "H 2.140 -1.016 -1.838", "H 2.303 -1.728 0.449", "H 2.195 -2.262 1.920", "H 3.076 0.448 -0.185", "H 3.178 1.449 1.016"], "saddle 1": ["O -1.929 0.672 0.934", "Si -1.126 0.254 -0.483", "O -2.381 -0.661 -1.171", "O -1.050 1.432 -1.665", "C 0.151 -1.104 -0.438", "Si 1.108 -1.327 -2.025", "F 0.378 1.475 0.400", "O 2.663 2.243 -0.660", "O -1.352 -1.182 2.969", "O 1.019 0.477 2.828", "H 2.835 1.624 -1.385", "H -1.183 -2.045 2.561", "H -1.450 1.357 1.426", "H 0.875 -0.948 0.375", "H -0.372 -2.056 -0.243", "H 0.202 -1.584 -3.176", "H 1.922 -0.126 -2.353", "H 2.044 -2.481 -1.928", "H 1.805 1.933 -0.273", "H -3.189 -0.166 -1.372", "H -0.400 2.120 -1.459", "H -1.684 -0.621 2.233", "H 0.277 -0.147 2.965", "H 0.836 0.862 1.940"], "intermediate 1": ["O -0.877 -0.569 -0.624", "Si 0.522 0.504 -0.599", "O -0.395 1.774 -1.262", "O 0.587 0.264 1.085", "C 1.587 -0.551 -1.741", "Si 2.607 -1.821 -0.833", "F 1.869 1.665 -0.394", "O -1.133 -0.277 3.124", "O -2.998 -0.230 1.010", "O -2.794 2.405 0.035", "H -1.208 -0.728 -1.518", "H 0.129 2.580 -1.377", "H -0.490 -0.127 2.385", "H 2.285 0.081 -2.315", "H 0.956 -1.098 -2.462", "H 3.438 -2.633 -1.767", "H 1.751 -2.772 -0.073", "H 3.539 -1.183 0.136", "H -0.948 -1.175 3.438", "H -2.543 -0.263 1.878", "H 1.303 0.777 1.486", "H -2.247 -0.392 0.376", "H -2.987 1.539 0.458", "H -1.954 2.230 -0.446"], "saddle 2": ["O -1.448 -2.088 1.616", "Si -0.311 -1.799 0.462", "O -0.796 -1.147 -0.979", "O 1.189 -1.446 0.985", "C -0.975 0.869 0.937", "Si -2.721 1.237 1.271", "F -0.083 -3.355 0.003", "O 2.322 0.990 0.844", "O 1.122 -0.791 -2.922", "O 2.888 0.984 -1.821", "H -1.888 -1.298 1.967", "H -1.010 -0.224 -0.630", "H 1.534 -0.514 0.963", "H -0.507 1.623 0.276", "H -0.389 0.819 1.871", "H -3.315 0.155 2.132", "H -3.549 1.255 0.023", "H -3.133 2.502 1.985", "H 1.591 1.612 0.986", "H 2.522 1.053 -0.126", "H 1.540 -1.651 -3.082", "H 0.425 -0.968 -2.245", "H 2.251 0.352 -2.243", "H 2.741 1.829 -2.272"], "the products' complex": ["O -0.763 -2.335 0.744", "Si 0.491 -2.091 -0.311", "O 0.216 -1.025 -1.438", "O 1.813 -1.870 0.627", "C -0.416 1.115 1.948", "Si -1.831 1.503 0.792", "F 0.745 -3.572 -0.962", "O 2.990 0.572 0.534", "O -2.189 -0.818 -2.534", "O 1.414 1.286 -1.548", "H -1.655 -2.228 0.382", "H 0.324 0.467 1.455", "H 2.263 -0.985 0.610", "H 0.091 2.042 2.258", "H -0.781 0.599 2.850", "H -1.345 2.174 -0.444", "H -2.809 2.418 1.443", "H -2.564 0.276 0.386", "H 2.474 0.943 -0.230", "H 3.906 0.522 0.221", "H -2.757 -0.460 -1.836", "H -1.285 -0.895 -2.106", "H 0.917 0.405 -1.518", "H 0.753 1.958 -1.324"]}, "run_times": ["search by a learned potential (OrbMol-v2) plus a model of solvation (24 atoms): 722 s on 32 vCPUs (AMD EPYC).", "convergence of saddles, with the descents to their ends, by B3LYP-D4 in C-PCM water, in PySCF, 2 runs (24 atoms): 630 to 729 s each on 8 vCPUs (AMD EPYC).", "relaxation of the lowest candidates by B3LYP-D4 in C-PCM water, in PySCF, 3 runs (24 atoms): 274 to 575 s each on 8 vCPUs (AMD EPYC).", "vibrations by B3LYP-D4 in C-PCM water, in PySCF, 5 runs (24 atoms): 474 to 802 s each on 16 vCPUs (AMD EPYC).", "search by a learned potential (OrbMol-v2) plus a model of solvation, 2 runs (10 to 14 atoms): 36 to 170 s each on 16 vCPUs (AMD EPYC, Intel Xeon).", "relaxation of the lowest candidates by B3LYP-D4 in C-PCM water, in PySCF, 5 runs (2 to 14 atoms): 12 to 429 s each on 4 vCPUs (AMD EPYC, Intel Xeon).", "vibrations by B3LYP-D4 in C-PCM water, in PySCF, 5 runs (2 to 14 atoms): 7 to 440 s each on 4 vCPUs (AMD EPYC, Intel Xeon).", "search by a learned potential (OrbMol-v2) plus a model of solvation, 3 runs (2 to 8 atoms): 11 to 142 s each on 4 vCPUs (AMD EPYC, Intel Xeon).", "def2-TZVPD single points in PySCF, in four functionals in SMD water, and in ωB97M-V also in C-PCM and a vacuum, 10 runs (2 to 24 atoms): 11 to 696 s each on 4 vCPUs (AMD EPYC, Intel Xeon)."]}